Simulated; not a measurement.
{"series": "The resistivity of foreign atoms on the Si site 4c (number 2) of TiSi2 (C49)", "what_changes": "the foreign element", "about": "These values are gathered from the members' own records, and the series may have further members that aren't given here. A pair of members is compared in the methods that have both. The methods disagree on it if two put it in opposite orders, each by more than any stated margin, and it's otherwise too close to tell if one is within that margin. Signs are counted likewise. A percentage is null where the mean size is within the margin. Agreement between methods doesn't show that they're right.", "quantities": [{"quantity": "the added resistivity in the dilute limit, in µΩ·cm per at.%, as a mean over directions", "methods_and_checks": ["The cold residual resistivity of a lone relaxed defect, by plane-wave PAW DFT, with no spin–orbit coupling. This method passed its lab check on elemental metals. The main method differed from the measured residual resistivities of 67 solutes and vacancies, in 12 elemental metals, by 30% on average, where our limit for passing is 35%. The 6 vacancies were off by a factor of 1.6 on average (5 too high), and the 12 solutes in cobalt by a factor of 1.6 on average (11 too low). The worst was a magnetic solute, too low by a factor of 4.9 in r²SCAN, but within a quarter in three other functionals. The main method differed from 6 less certain values, among them Ru's only two, by a factor of 2.3 on average. We found no measurement for Rh, Ir or a compound."], "members": [{"member": "H bound to a vacancy on the Si site 4c (number 2)", "r²SCAN": 32.6, "PBEsol": 29.8, "RPBE": 34.1, "LAK": 33.7}, {"member": "B", "note": "In r²SCAN, PBEsol, RPBE and LAK the program warns that the defect's disturbance fills the supercell.", "r²SCAN": 2.82, "PBEsol": 2.56, "RPBE": 2.66, "LAK": 2.91}, {"member": "C", "note": "In r²SCAN it's only metastable, since the same atoms are 0.51 eV lower as a pair: C in a hole 2.1 Å from a vacancy on the Si site 4c (number 2). Another form lies within 0.04 eV, and may be the real one.", "r²SCAN": 17.8, "PBEsol": 15.8, "RPBE": 15.9, "LAK": 18.8}, {"member": "N in a hole 2.3 Å from a vacancy on the Si site 4c (number 2)", "r²SCAN": 73.0, "PBEsol": 68.4, "RPBE": 72.6, "LAK": 75.5}, {"member": "O bound to a vacancy on the Si site 4c (number 2)", "r²SCAN": 70.9, "PBEsol": 66.4, "RPBE": 74.5, "LAK": 72.5}, {"member": "F bound to a vacancy on the Si site 4c (number 2)", "r²SCAN": 58.0, "PBEsol": 55.9, "RPBE": 58.6, "LAK": 59.3}, {"member": "Al", "r²SCAN": 4.12, "PBEsol": 3.82, "RPBE": 4.15, "LAK": 4.28}, {"member": "P", "note": "In RPBE the program warns that the defect's disturbance fills the supercell.", "r²SCAN": 3.78, "PBEsol": 3.37, "RPBE": 3.81, "LAK": 4.07}, {"member": "Cl", "r²SCAN": 48.9, "PBEsol": 40.0, "RPBE": 45.3, "LAK": 51.8}, {"member": "Co", "note": "In r²SCAN the large cell's run didn't converge, or left the magnetic state that it began in.", "r²SCAN": 81.3, "PBEsol": 75.8, "RPBE": 85.2}, {"member": "Ni", "r²SCAN": 45.8, "PBEsol": 42.5, "RPBE": 48.3, "LAK": 47.1}, {"member": "Ge", "r²SCAN": 0.58, "PBEsol": 0.535, "RPBE": 0.51, "LAK": 0.581}, {"member": "W", "r²SCAN": 94.0, "PBEsol": 92.7, "RPBE": 94.6, "LAK": 92.9}, {"member": "Pt", "r²SCAN": 59.4, "PBEsol": 56.0, "RPBE": 62.6, "LAK": 60.7}], "agreement": {"margin": 0.1, "PBEsol against r²SCAN": {"on_each_member's_sign": {"agree": 14, "disagree": 0}, "on_each_pair's_order": {"agree": 89, "disagree": 1, "too_close_to_tell": 1}, "mean_difference": -2.82, "mean_absolute_difference_as_percent_of_the_mean_size": 6.6, "mean_absolute_difference_in_changes_between_members_as_percent_of_their_mean_size": 7.4}, "RPBE against r²SCAN": {"on_each_member's_sign": {"agree": 14, "disagree": 0}, "on_each_pair's_order": {"agree": 89, "disagree": 2}, "mean_difference": 0.702, "mean_absolute_difference_as_percent_of_the_mean_size": 3.7, "mean_absolute_difference_in_changes_between_members_as_percent_of_their_mean_size": 6.3}, "LAK against r²SCAN": {"on_each_member's_sign": {"agree": 13, "disagree": 0}, "on_each_pair's_order": {"agree": 78, "disagree": 0}, "mean_difference": 0.957, "mean_absolute_difference_as_percent_of_the_mean_size": 2.9, "mean_absolute_difference_in_changes_between_members_as_percent_of_their_mean_size": 3.3}}}]}